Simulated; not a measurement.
{"series": "surface segregation, as the dopant changes (its sublattice: anion sites; crystal: GaN; face: (10-10); cover: none; strain: strained by −3.0% in its plane)", "what_changes": "the dopant", "about": "These values are gathered from the members' own records, and the series may have further members that aren't given here. A pair of members is compared in the methods that have both. The methods disagree on it if two put it in opposite orders, each by more than any stated margin, and it's otherwise too close to tell if one is within that margin. Signs are counted likewise. A percentage is null where the mean size is within the margin. Agreement between methods doesn't show that they're right.", "quantities": [{"quantity": "the segregation energy from a deep layer to the lowest site in the outermost layer of the atoms that it replaces, with any cover left in place, in eV", "methods_and_checks": ["Plane-wave PAW DFT on slabs in the DFT code, with no zero-point terms. The structures were relaxed with r²SCAN+rVV10, and any other method is a single point on those. This sort of step missed our check against measurements. Against 6 measured segregation enthalpies on Si(001) and Ge(001), r²SCAN+rVV10 was off by 0.29 eV on average (53% of their mean size), and too low in 4. On the same structures the error was 0.30 eV (53%) in HSE06-D3(BJ), 0.26 eV (47%) in rev-vdW-DF2, 0.28 eV (51%) in RPBE. Of 9 differences over 0.3 eV between those cases, r²SCAN+rVV10 had the right sign in 8, and was off by 0.39 eV (72%) on average. The references are all one laboratory's, from growth that may not have reached equilibrium, and no compound was checked. RPBE has no dispersion term, so can put a state that dispersion binds, as it does a large adsorbed molecule, far too high. The methods' agreement is therefore also counted without it. "], "members": [{"member": "C", "r²SCAN+rVV10": -0.62, "HSE06-D3(BJ)": -0.83, "rev-vdW-DF2": -0.34, "RPBE": -0.29}, {"member": "O", "note": "Its own record lists a doubt. Its deep reference's carrier is trapped far from the dopant, so the value depends on that depth.", "r²SCAN+rVV10": -1.91, "HSE06-D3(BJ)": -2.06, "rev-vdW-DF2": -1.73, "RPBE": -1.68}], "agreement": {"margin": 0.03, "all methods but RPBE": {"on_each_member's_sign": {"agree": 2, "disagree": 0}, "on_each_pair's_order": {"agree": 1, "disagree": 0}}, "all methods": {"on_each_member's_sign": {"agree": 2, "disagree": 0}, "on_each_pair's_order": {"agree": 1, "disagree": 0}}, "HSE06-D3(BJ) against r²SCAN+rVV10": {"on_each_member's_sign": {"agree": 2, "disagree": 0}, "on_each_pair's_order": {"agree": 1, "disagree": 0}, "mean_difference": -0.18, "mean_absolute_difference_as_percent_of_the_mean_size": 14.2, "mean_absolute_difference_in_changes_between_members_as_percent_of_their_mean_size": 4.7}, "rev-vdW-DF2 against r²SCAN+rVV10": {"on_each_member's_sign": {"agree": 2, "disagree": 0}, "on_each_pair's_order": {"agree": 1, "disagree": 0}, "mean_difference": 0.23, "mean_absolute_difference_as_percent_of_the_mean_size": 18.2, "mean_absolute_difference_in_changes_between_members_as_percent_of_their_mean_size": 7.8}, "RPBE against r²SCAN+rVV10": {"on_each_member's_sign": {"agree": 2, "disagree": 0}, "on_each_pair's_order": {"agree": 1, "disagree": 0}, "mean_difference": 0.28, "mean_absolute_difference_as_percent_of_the_mean_size": 22.1, "mean_absolute_difference_in_changes_between_members_as_percent_of_their_mean_size": 7.8}}}, {"quantity": "the segregation energy from a deep layer to the lowest site in the second outermost layer of the atoms that it replaces, with any cover left in place, in eV", "methods_and_checks": ["Plane-wave PAW DFT on slabs in the DFT code, with no zero-point terms. The structures were relaxed with r²SCAN+rVV10, and any other method is a single point on those. This sort of step missed our check against measurements. Against 6 measured segregation enthalpies on Si(001) and Ge(001), r²SCAN+rVV10 was off by 0.29 eV on average (53% of their mean size), and too low in 4. On the same structures the error was 0.30 eV (53%) in HSE06-D3(BJ), 0.26 eV (47%) in rev-vdW-DF2, 0.28 eV (51%) in RPBE. Of 9 differences over 0.3 eV between those cases, r²SCAN+rVV10 had the right sign in 8, and was off by 0.39 eV (72%) on average. The references are all one laboratory's, from growth that may not have reached equilibrium, and no compound was checked. RPBE has no dispersion term, so can put a state that dispersion binds, as it does a large adsorbed molecule, far too high. The methods' agreement is therefore also counted without it. "], "members": [{"member": "C", "r²SCAN+rVV10": -0.43, "HSE06-D3(BJ)": -0.25, "rev-vdW-DF2": -0.46, "RPBE": -0.43}, {"member": "O", "note": "Its own record lists a doubt. Its deep reference's carrier is trapped far from the dopant, so the value depends on that depth.", "r²SCAN+rVV10": -0.55, "HSE06-D3(BJ)": -0.62, "rev-vdW-DF2": -0.52, "RPBE": -0.49}], "agreement": {"margin": 0.03, "all methods but RPBE": {"on_each_member's_sign": {"agree": 2, "disagree": 0}, "on_each_pair's_order": {"agree": 1, "disagree": 0}}, "all methods": {"on_each_member's_sign": {"agree": 2, "disagree": 0}, "on_each_pair's_order": {"agree": 1, "disagree": 0}}, "HSE06-D3(BJ) against r²SCAN+rVV10": {"on_each_member's_sign": {"agree": 2, "disagree": 0}, "on_each_pair's_order": {"agree": 1, "disagree": 0}, "mean_difference": 0.055, "mean_absolute_difference_as_percent_of_the_mean_size": 25.5, "mean_absolute_difference_in_changes_between_members_as_percent_of_their_mean_size": 208.3}, "rev-vdW-DF2 against r²SCAN+rVV10": {"on_each_member's_sign": {"agree": 2, "disagree": 0}, "on_each_pair's_order": {"agree": 1, "disagree": 0}, "mean_difference": 0.0, "mean_absolute_difference_as_percent_of_the_mean_size": 6.1, "mean_absolute_difference_in_changes_between_members_as_percent_of_their_mean_size": 50.0}, "RPBE against r²SCAN+rVV10": {"on_each_member's_sign": {"agree": 2, "disagree": 0}, "on_each_pair's_order": {"agree": 1, "disagree": 0}, "mean_difference": 0.03, "mean_absolute_difference_as_percent_of_the_mean_size": 6.1, "mean_absolute_difference_in_changes_between_members_as_percent_of_their_mean_size": 50.0}}}]}